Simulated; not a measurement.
{"series": "on Si(100)-(2×1), with one H on each dimer atom: M(acac)₂ binds at Si–H and loses acac as Hacac", "what_changes": "the central atom M", "about": "These values are gathered from the members' own records, and the series may have further members that aren't given here. A pair of members is compared in the methods that have both. The methods disagree on it if two put it in opposite orders, each by more than any stated margin, and it's otherwise too close to tell if one is within that margin. Signs are counted likewise. A percentage is null where the mean size is within the margin. Agreement between methods doesn't show that they're right.", "quantities": [{"quantity": "the adsorption energy, in eV", "methods_and_checks": ["Plane-wave PAW DFT on slabs in VASP 6.6.1, with no zero-point terms. A learned potential proposed the structures, r²SCAN+rVV10 converged them, and any other method is a single point on those. This sort of step hasn't been checked against measurements. Where 17 of our saddles' energies from the gas were set against experiments, mostly for small molecules on silicon and metals, r²SCAN+rVV10 was off by 0.38 eV on average (70% of their mean size), and too low in 16. On the same structures the error was 0.30 eV (55%) in rev-vdW-DF2, 0.28 eV (51%) in RPBE. These checks, and any counts of repeated searches, are from calculations in our DFT code, another code. On our DFT code's structures for 81 cases, VASP's barriers and energies differed from that code's by a mean 0.016 eV in r²SCAN+rVV10 (1.4% of their mean size), by 0.009 eV or less in HSE06-D3(BJ) and RPBE (under 1%), and by 0.031 eV in rev-vdW-DF2 (3%). In the 38 quickest of 64 cases that were repeated whole, r²SCAN+rVV10's values differed by a median 0.013 eV (1%). But three of those searches ended with another path or site, and had values up to fourfold, or 1.5 eV, apart. RPBE has no dispersion term, so can put a state that dispersion binds, as it does a large adsorbed molecule, far too high. The methods' agreement is therefore also counted without it. A value “on a cluster” is a hybrid's on the slab, corrected to the named method on a cluster that is cut from it, and so isn't independent of that hybrid's."], "members": [{"member": "Pd", "note": "Its own record lists a doubt. Its path starts with one bond already parted, for which no saddle was located. Its largest rise ends at a product far above its lowest.", "r²SCAN+rVV10": -0.73, "HSE06-D3(BJ)": -0.92, "rev-vdW-DF2": -0.75, "RPBE": 0.45, "ωB97M-V on a cluster": -0.88}, {"member": "Pt", "note": "Its own record lists a doubt.", "r²SCAN+rVV10": -0.76, "HSE06-D3(BJ)": -0.96, "rev-vdW-DF2": -0.78, "RPBE": 0.46}], "agreement": {"margin": 0.03, "all methods but RPBE and ωB97M-V on a cluster": {"on_each_member's_sign": {"agree": 2, "disagree": 0}, "on_each_pair's_order": {"agree": 0, "disagree": 0, "too_close_to_tell": 1}}, "all methods": {"on_each_member's_sign": {"agree": 0, "disagree": 2}, "on_each_pair's_order": {"agree": 0, "disagree": 0, "too_close_to_tell": 1}}, "HSE06-D3(BJ) against r²SCAN+rVV10": {"on_each_member's_sign": {"agree": 2, "disagree": 0}, "on_each_pair's_order": {"agree": 0, "disagree": 0, "too_close_to_tell": 1}, "mean_difference": -0.195, "mean_absolute_difference_as_percent_of_the_mean_size": 26.2, "mean_absolute_difference_in_changes_between_members_as_percent_of_their_mean_size": 33.3}, "rev-vdW-DF2 against r²SCAN+rVV10": {"on_each_member's_sign": {"agree": 2, "disagree": 0}, "on_each_pair's_order": {"agree": 0, "disagree": 0, "too_close_to_tell": 1}, "mean_difference": -0.02, "mean_absolute_difference_as_percent_of_the_mean_size": 2.7, "mean_absolute_difference_in_changes_between_members_as_percent_of_their_mean_size": 0.0}, "RPBE against r²SCAN+rVV10": {"on_each_member's_sign": {"agree": 0, "disagree": 2}, "on_each_pair's_order": {"agree": 0, "disagree": 0, "too_close_to_tell": 1}, "mean_difference": 1.2, "mean_absolute_difference_as_percent_of_the_mean_size": 161.1, "mean_absolute_difference_in_changes_between_members_as_percent_of_their_mean_size": 133.3}}}, {"quantity": "the reaction energy, in eV", "methods_and_checks": ["Plane-wave PAW DFT on slabs in VASP 6.6.1, with no zero-point terms. A learned potential proposed the structures, r²SCAN+rVV10 converged them, and any other method is a single point on those. This sort of step hasn't been checked against measurements. Where 17 of our saddles' energies from the gas were set against experiments, mostly for small molecules on silicon and metals, r²SCAN+rVV10 was off by 0.38 eV on average (70% of their mean size), and too low in 16. On the same structures the error was 0.30 eV (55%) in rev-vdW-DF2, 0.28 eV (51%) in RPBE. These checks, and any counts of repeated searches, are from calculations in our DFT code, another code. On our DFT code's structures for 81 cases, VASP's barriers and energies differed from that code's by a mean 0.016 eV in r²SCAN+rVV10 (1.4% of their mean size), by 0.009 eV or less in HSE06-D3(BJ) and RPBE (under 1%), and by 0.031 eV in rev-vdW-DF2 (3%). In the 38 quickest of 64 cases that were repeated whole, r²SCAN+rVV10's values differed by a median 0.013 eV (1%). But three of those searches ended with another path or site, and had values up to fourfold, or 1.5 eV, apart. RPBE has no dispersion term, so can put a state that dispersion binds, as it does a large adsorbed molecule, far too high. The methods' agreement is therefore also counted without it. A value “on a cluster” is a hybrid's on the slab, corrected to the named method on a cluster that is cut from it, and so isn't independent of that hybrid's."], "members": [{"member": "Pd", "note": "Its own record lists a doubt. Its largest rise ends at a product far above its lowest.", "r²SCAN+rVV10": -0.24, "HSE06-D3(BJ)": -0.55, "rev-vdW-DF2": -0.32, "RPBE": 0.14}, {"member": "Pt", "note": "Its own record lists a doubt.", "r²SCAN+rVV10": -0.94, "HSE06-D3(BJ)": -1.18, "rev-vdW-DF2": -0.98, "RPBE": -0.77}], "agreement": {"margin": 0.03, "all methods but RPBE": {"on_each_member's_sign": {"agree": 2, "disagree": 0}, "on_each_pair's_order": {"agree": 1, "disagree": 0}}, "all methods": {"on_each_member's_sign": {"agree": 1, "disagree": 1}, "on_each_pair's_order": {"agree": 1, "disagree": 0}}, "HSE06-D3(BJ) against r²SCAN+rVV10": {"on_each_member's_sign": {"agree": 2, "disagree": 0}, "on_each_pair's_order": {"agree": 1, "disagree": 0}, "mean_difference": -0.275, "mean_absolute_difference_as_percent_of_the_mean_size": 46.6, "mean_absolute_difference_in_changes_between_members_as_percent_of_their_mean_size": 10.0}, "rev-vdW-DF2 against r²SCAN+rVV10": {"on_each_member's_sign": {"agree": 2, "disagree": 0}, "on_each_pair's_order": {"agree": 1, "disagree": 0}, "mean_difference": -0.06, "mean_absolute_difference_as_percent_of_the_mean_size": 10.2, "mean_absolute_difference_in_changes_between_members_as_percent_of_their_mean_size": 5.7}, "RPBE against r²SCAN+rVV10": {"on_each_member's_sign": {"agree": 1, "disagree": 1}, "on_each_pair's_order": {"agree": 1, "disagree": 0}, "mean_difference": 0.275, "mean_absolute_difference_as_percent_of_the_mean_size": 46.6, "mean_absolute_difference_in_changes_between_members_as_percent_of_their_mean_size": 30.0}}}]}